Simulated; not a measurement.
{"formula": "Ga3AlSe4", "space_group": "P6_3mc", "property": "large polarons", "method": {"name": "r²SCAN+rVV10, by Fröhlich's model and Feynman's solution of it, from the band masses, the Born charges and the vibrations at Γ, with the response to a field in r²SCAN", "program": "dft", "known_error": "In our tests on six simple semiconductors and halides, the electrons' coupling lay within 20% of the value that follows from measurements in five (listed by Devreese, arXiv:cond-mat/0004497) and was half of it in CuCl (whose measured phonon we took from memory), and holes, edges of d or f bands and compounds of Pb, Bi or Po weren't tested."}, "notes": ["Spin–orbit coupling is left out. Where an edge is made of the levels of Se, other than s levels, it can change that carrier's mass severalfold, and the other values change with the mass.", "Masses are in electron masses, at the polar phonons' energy from each band edge, and α is the Fröhlich coupling. The model leaves out short-range forces, which can trap a carrier whatever its α.", "The remaining notes are on the crystal's structure and ground state.", "The gap in r²SCAN+rVV10 is typically 20 to 30% too narrow, by our tests."], "caution": "Some of these results are doubtful; see the notes after them.", "structure": {"cell": {"a": 3.752, "c": 32.324}, "sites": [["Ga", "2a", 0, 0, 0], ["Ga", "2a", 0, 0, 0.0752], ["Ga", "2b", "1/3", "2/3", 0.2487], ["Al", "2b", "1/3", "2/3", 0.3257], ["Se", "2a", 0, 0, 0.2125], ["Se", "2a", 0, 0, 0.3607], ["Se", "2b", "1/3", "2/3", 0.464], ["Se", "2b", "1/3", "2/3", 0.6109]], "relaxed_in": "r²SCAN+rVV10", "starting_structure": "a calculated one, made by putting other elements into a structure from the Materials Project or the Crystallography Open Database and relaxing it with the learned potential PET-OMat"}, "values": {"electron_frohlich_coupling": 0.516, "electron_polaron_binding_meV": 17, "electron_polaron_mass_m_e": 0.56, "hole_frohlich_coupling": 0.573, "hole_polaron_binding_meV": 19, "hole_polaron_mass_m_e": 0.45, "mean_longitudinal_polar_phonon_meV": 33}, "ground_state": {"method": "r²SCAN+rVV10", "program": "dft", "energy_above_hull_meV_per_atom": 17, "magnetic_order": "none"}, "notes_on_the_results": {"notes": ["ε∞ is 6.58 and ε₀ is 8.57, and 1/ε∞ − 1/ε₀, as a mean over directions, is 0.0336. The longitudinal polar modes that screen most lie between 28 and 40 meV.", "Electrons, at M: the conductivity mass is 0.50, and α uses ⟨√m⟩² = 0.58. Summed over the polar modes, α is 0.52, and with a mean phonon of 33 meV the length √(ħ/2mω) is 14.1 Å. The polaron is bound by 17.2 meV, and its mass is 0.56. With the band's anisotropy, the coupling is taken to add to the polaron's mass as α = 0.70 would in a round band. By direction and band, the masses run from about 0.23 to 1.7 or more, so one mass stands for them only roughly.", "Holes, at Γ: the conductivity mass is 0.39, and α uses ⟨√m⟩² = 0.62. Summed over the polar modes, α is 0.57, and with a mean phonon of 33 meV the length √(ħ/2mω) is 13.6 Å. The polaron is bound by 19.2 meV, and its mass is 0.45. With the band's anisotropy, the coupling is taken to add to the polaron's mass as α = 0.87 would in a round band. By direction and band, the masses run from about 0.13 to 1.9 or more, so one mass stands for them only roughly.", "The lowest vibration at Γ, at 13 cm⁻¹, is too near zero to tell whether the crystal would distort.", "With so narrow a calculated gap, ε∞ and a light band's mass can be far off, and the polarons' values with them."]}, "run_times": {"this_property": ["r²SCAN+rVV10 finite-difference Γ-point phonons with their ground state (16 atoms, 49 k-points): 7.2 min on 4 vCPUs (Intel Xeon Platinum 8488C).", "r²SCAN DFPT permittivity and Born charges with their ground state (16 atoms, 49 k-points, 200-point k-mesh for the density and further k-points of its own for the field's response): 48 s on 16 vCPUs (AMD EPYC).", "r²SCAN+rVV10 single point with band energies, 2 runs (16 atoms, 36 k-points): 15 s (bands at 42 k-points) and 17 s (bands at 49 k-points) on 16 vCPUs (AMD EPYC).", "r²SCAN+rVV10 single point with band energies (16 atoms, 36 k-points, bands at 4 k-points): 15 s on 4 vCPUs (AMD EPYC).", "Together these used 51 vCPU-minutes."]}}